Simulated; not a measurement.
{"formula": "Ba2NF", "space_group": "R3m", "property": "orbital make-up of the electronic states", "method": {"name": "r²SCAN, with Löwdin's projections of the states", "program": "our DFT code", "known_error": "In our tests on 61 crystals, our DFT code and VASP agreed within 0.05 eV on a centre and 1 point on a share nine times in ten, but another choice of orbitals often changes a share by 10 to 60% of itself, and typically moves a centre by 0.1 eV, or by 0.3 for an early metal's d and 0.7 for a metal's p."}, "notes": ["Our DFT code projects the states on free atoms' orbitals, made orthogonal by Löwdin's method, and our own script averages over energy, so counts and shares are approximate.", "A shell's centre is the mean energy of the middle 80% of its filled states, over all its element's atoms, and its marks are the means around their 10% and 90% points. Its count includes its share of the bonds, so a formally empty shell has one too.", "What a shell has below the lowest energy that is counted, as in the 2s bands of N, O and F, is left out, so its count can be short.", "Energies are from the valence-band top, and states are counted down to −12 eV, or −17 for Ba 5p. A shell may have gaps between its marks, so its centre is a mean and needn't be a level. Weight in a distant band can pull a mark far out, and the centre too.", "The shares of the highest filled and the lowest empty state are means over any states that are degenerate with them. Those within 0.3 eV can differ, since a flatter band nearby can outweigh that state.", "The rest of the states lies in shells that aren't named, such as most elements' outer s, or in no orbital, as between the atoms. Most metals' empty p shells aren't projected on, so their neighbours' counts and shares take in part of that weight.", "The empty d shell of Ba is projected on for the shares, and not for the counts.", "The d shell of Ba is wide enough to take in part of the neighbours' states, so its weight in the filled states can be too high.", "These states are calculated without spin–orbit coupling, which would split Ba 5p.", "The remaining notes are on the crystal's structure and ground state.", "The gap in r²SCAN is typically 20 to 30% too narrow, by our tests."], "values": {"filled_shells": {"Ba 5p": {"electrons_per_atom": 5.9, "centre_eV": -12.33, "lower_mark_eV": -13.5, "upper_mark_eV": -11.2}, "N 2p": {"electrons_per_atom": 4.7, "centre_eV": -0.27, "lower_mark_eV": -0.6, "upper_mark_eV": -0.1}, "F 2p": {"electrons_per_atom": 5.8, "centre_eV": -5.22, "lower_mark_eV": -5.3, "upper_mark_eV": -5.1}}, "shares_within_0.3_eV_of_the_valence_band_top_percent": {"N 2p": 69, "Ba 5d": 24, "F 2p": 1, "the rest": 7}, "shares_within_0.3_eV_of_the_conduction_band_bottom_percent": {"Ba 5d": 94, "N 2p": 1, "F 2p": 1, "the rest": 4}, "shares_of_the_highest_filled_state_percent": {"N 2p": 72, "Ba 5d": 22, "the rest": 6}, "shares_of_the_lowest_empty_state_percent": {"Ba 5d": 96, "N 2p": 1, "the rest": 3}}, "structure": {"cell": {"a": 3.907, "c": 20.638}, "sites": [["Ba", "3a", 0, 0, 0], ["Ba", "3a", 0, 0, 0.185], ["N", "3a", 0, 0, 0.5924], ["F", "3a", 0, 0, 0.7609]], "relaxed_in": "r²SCAN", "starting_structure": "a calculated one from the Alexandria database"}, "ground_state": {"method": "r²SCAN", "program": "our DFT code", "energy_above_hull_meV_per_atom": 20, "magnetic_order": "none"}, "notes_on_the_results": {"notes": ["The highest energy at which Ba 5p holds most of the states is −11.71 eV, and the next band begins 1.40 eV above that.", "The remaining notes are on the crystal's structure and ground state.", "The crystal's relaxation began in space group Cm with 4 atoms in the primitive cell, and ended within 0.03 Å of the higher symmetry of space group R3m.", "The crystal lies 20 meV per atom above another structure of this formula, one from the Materials Project in space group R-3m."]}, "run_times": {"this_property": ["Our DFT code, r²SCAN single point with density of states, 2 runs (4 atoms, 256 k-points, 2,312-point k-mesh for the density of states): 14 to 25 s each on 16 vCPUs.", "Of these, the runs added for the analysis of the shells (methods run: r²SCAN) used 3.7 vCPU-minutes.", "Of these, the runs added for the analysis of the band edges (methods run: r²SCAN) used 6.7 vCPU-minutes.", "A calculation may also rest on runs that weren't added for it."]}}